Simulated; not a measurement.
{"molecule": "PdCl2(PMe3)", "what": "The cross section and rate for the ionisation of dichloro(trimethylphosphine)palladium by electrons, with its polarisability, in the gas", "formula": "C3H9Cl2PPd", "ligands": {"PMe3": "trimethylphosphine"}, "about": "Each species is calculated as one molecule in vacuum, in its lowest form found. Molecules are chosen to fill series, and some have never been made.", "series": ["The ions of MCl2(PMe3), in the gas", "The ions of PdCl2L (L neutral), in the gas"], "method": {"structure": "The lowest form found of the neutral, a singlet, from starts that the learned potential OrbMol-v2 proposed. It was relaxed in ωB97X-D3(BJ), in PySCF.", "cross_section": "The binary-encounter-Bethe (BEB) model of Kim and Rudd (Phys. Rev. A 50, 3954), a formula with no fitted constant, on the binding and kinetic energies of Hartree–Fock orbitals from PySCF 2.15.1. Those are in def2-TZVP. The level with the largest share (85%) of the orbital that ωB97X-D3(BJ)'s ion lacks is moved to ωB97M-V's vertical ionisation energy, as is any that lies above that, and the others keep Hartree–Fock's energies, which are often too deep. The rates depend strongly on those levels, so they're rougher than the peak. It's the total over all the ions that a collision gives, but leaves out excitation followed by autoionisation. Orbitals of like energies are listed together. Atoms beyond Ne have that basis uncontracted, and SBKJC core potentials, after Huo and Kim (Chem. Phys. Lett. 319, 576). Ionisation from those cores is left out.", "on_G₀W₀'s_levels": "The same sum, on ωB97X-D3(BJ)'s orbitals in that basis, with their binding energies from PySCF's G₀W₀ (density-fitted, by analytic continuation), and with no level moved. Each estimates a band of the photoelectron spectrum, without spin–orbit coupling, though beyond about 20 eV a real band often breaks up into satellites. Levels that DFT puts deeper than 40 eV only keep DFT's energies, and are marked so. A level's make-up is Löwdin's, in the free atoms' orbitals.", "dipole_and_polarisability": "ωB97M-V without its VV10 term, in PySCF, with all electrons in x2c-TZVPPall and diffuse functions. The polarisability is the electronic part alone, from the dipole in small static fields."}, "checks_against_measurements": ["On 1 measured peak cross section of a transition metal's compound, BEB on Hartree–Fock's levels is off by 0.30 Å² (2.0%), but that is too few to judge. BEB on G₀W₀'s levels is off by 9.7%.", "The rates, and the cross sections away from the peak, aren't checked.", "On 23 measured first photoelectron bands of transition metals' compounds (mostly closed shells), G₀W₀ is off by a mean of 0.25 eV (2.6%) and at most 0.7 eV, which passes the limit of 5% that was set beforehand. Their deeper levels aren't checked.", "On 16 measured polarisabilities (of hydrides, halides, three metallocenes and OsO4), ωB97M-V is off by a mean of 0.31 Å³ (3.6%), which passes the limit of 6% that was set beforehand, as do its trends. It had no case like this one, so this counts as unchecked."], "vertical_ionisation_energy_eV": {"ωB97M-V": 8.87, "PBE0-D3(BJ)": 8.56, "r²SCAN-D4": 8.3, "B2GP-PLYP-D3(BJ)": 8.79}, "Hartree–Fock_orbitals_[binding_eV,kinetic_eV,electrons]": [[10.3, 39.6, 2, "moved to the ionisation energy"], [10.6, 35.0, 2], [11.0, 41.8, 2], [11.4, 22.4, 2], [11.5, 25.7, 2], [11.6, 29.9, 2], [13.3, 65.2, 2], [13.8, 45.6, 2], [13.9, 34.3, 2], [14.4, 62.0, 2], [14.6, 52.3, 4], [15.3, 59.6, 2], [15.7, 27.8, 2], [16.4, 29.4, 4], [17.2, 26.2, 4], [17.7, 23.5, 2], [21.1, 24.7, 2], [26.7, 33.3, 4], [27.7, 15.7, 4], [29.5, 23.8, 2], [70.5, 70.5, 6], [109.9, 44.8, 2], [306.4, 435.9, 6]], "BEB_cross_section_Å²": {"10 eV": 0.175, "12 eV": 0.894, "15 eV": 3.11, "20 eV": 7.96, "30 eV": 15.1, "50 eV": 21.2, "70 eV": 22.5, "100 eV": 22.0, "200 eV": 17.6, "500 eV": 10.4, "1000 eV": 6.29}, "its_peak": {"eV": 76, "Å²": 22.6}, "BEB_rate_coefficient_for_Maxwellian_electrons_m³_per_s": {"kT = 2 eV": {"value": 5.4e-16, "with_the_methods'_highest_and_lowest_ionisation_energies": [5.4e-16, 6.4e-16]}, "kT = 3 eV": {"value": 4.4e-15, "with_the_methods'_highest_and_lowest_ionisation_energies": [4.4e-15, 4.8e-15]}, "kT = 5 eV": {"value": 2.9e-14, "with_the_methods'_highest_and_lowest_ionisation_energies": [2.9e-14, 3e-14]}, "kT = 10 eV": {"value": 1.5e-13, "with_the_methods'_highest_and_lowest_ionisation_energies": [1.5e-13, 1.6e-13]}}, "on_G₀W₀'s_levels": {"G₀W₀_levels_[binding_eV,kinetic_eV,electrons,make-up]": [[8.9, 51.1, 2, "66% Cl 3p, 33% Pd 4d"], [9.3, 43.6, 2, "76% Cl 3p, 22% Pd 4d"], [9.5, 58.8, 2, "58% Pd 4d"], [10.5, 22.7, 2, "98% Cl 3p"], [10.7, 25.9, 4, "92% Cl 3p"], [10.7, 76.9, 2, "88% Pd 4d"], [11.7, 55.8, 2, "65% Pd 4d, 33% Cl 3p"], [12.1, 50.9, 2, "47% Pd 4d, 21% C 2p"], [12.6, 46.6, 2, "39% Pd 4d, 22% P 3p"], [13.0, 42.3, 2, "45% Cl 3p, 37% Pd 4d"], [13.2, 40.5, 2, "35% C 2p, 27% Pd 4d"], [13.4, 32.4, 2, "55% C 2p"], [14.7, 28.4, 2, "59% C 2p, 38% H 1s"], [15.3, 27.4, 4, "58% C 2p, 34% H 1s"], [16.0, 24.9, 4, "55% C 2p, 26% H 1s"], [16.5, 23.6, 2, "52% C 2p, 27% H 1s"], [19.2, 25.8, 2, "33% C 2p, 25% P 3s"], [23.3, 16.3, 4, "86% Cl 3s"], [23.5, 33.8, 4, "50% C 2s, 32% H 1s"], [25.7, 23.2, 2, "38% C 2s, 27% P 3s"], [61.4, 70.8, 6, "99% Pd 4p", "DFT's"], [96.7, 45.4, 2, "98% Pd 4s", "DFT's"], [280.5, 435.4, 6, "99% C 1s", "DFT's"]], "BEB_cross_section_Å²": {"10 eV": 0.273, "12 eV": 1.66, "15 eV": 4.87, "20 eV": 10.8, "30 eV": 19.0, "50 eV": 25.4, "70 eV": 26.6, "100 eV": 25.7, "200 eV": 20.2, "500 eV": 11.8, "1000 eV": 7.14}, "its_peak": {"eV": 71, "Å²": 26.6}, "BEB_rate_coefficient_for_Maxwellian_electrons_m³_per_s": {"kT = 2 eV": 8.6e-16, "kT = 3 eV": 6.5e-15, "kT = 5 eV": 4e-14, "kT = 10 eV": 2e-13}, "agreement": "Its first level, at 8.93 eV, is within 1% of ωB97M-V's vertical ionisation energy without its spin–orbit shift. Its peak is 18% above that on Hartree–Fock's levels, and its rate at kT = 3 eV is 50% above theirs."}, "in_ωB97M-V": {"dipole_moment_D": 6.22, "mean_polarisability_Å³": 18.8}, "atoms_in_ωB97X-D3(BJ)_Å": "Pd 0.000 0.000 0.000; Cl 0.692 1.925 -0.980; Cl -0.518 -1.935 1.031; C -1.969 0.487 -2.573; P -1.974 0.391 -0.773; C -3.221 -0.842 -0.361; C -2.625 1.956 -0.160; H -1.281 1.283 -2.884; H -2.987 0.688 -2.939; H -1.614 -0.471 -2.980; H -3.310 -0.922 0.730; H -4.183 -0.541 -0.804; H -2.911 -1.821 -0.747; H -1.943 2.764 -0.454; H -3.631 2.128 -0.571; H -2.678 1.915 0.937", "run_times": ["ωB97X-D3(BJ) relaxations of a neutral species, with its vibrations, and its single points in four functionals and with spin–orbit coupling, and its ions at that structure, its Hartree–Fock orbitals and its dipole in small fields, in PySCF (16 atoms): 1,220 s on 8 vCPUs (AMD EPYC).", "ωB97X-D3(BJ) single points of a neutral and its cation, with the neutral's Hartree–Fock orbitals and G0W0 levels, in PySCF (16 atoms): 181 s on 8 vCPUs (AMD EPYC)."]}